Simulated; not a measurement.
{"formula": "BaMn2FeH8", "space_group": "P-3", "property": "orbital make-up of the electronic states", "method": {"name": "r²SCAN, with Löwdin's projections of the states", "program": "our DFT code", "known_error": "In our tests on 61 crystals, our DFT code and VASP agreed within 0.05 eV on a centre and 1 point on a share nine times in ten, but another choice of orbitals often changes a share by 10 to 60% of itself, and typically moves a centre by 0.1 eV, or by 0.3 for an early metal's d and 0.7 for a metal's p."}, "notes": ["Our DFT code projects the states on free atoms' orbitals, made orthogonal by Löwdin's method, and our own script averages over energy, so counts and shares are approximate.", "A shell's centre is the mean energy of the middle 80% of its filled states, over all its element's atoms, and its marks are the means around their 10% and 90% points. Its count includes its share of the bonds, so a formally empty shell has one too.", "Energies are from the valence-band top, and states are counted down to −12 eV, or −17 for Ba 5p. A shell may have gaps between its marks, so its centre is a mean and needn't be a level. Weight in a distant band can pull a mark far out, and the centre too.", "The shares of the highest filled and the lowest empty state are means over any states that are degenerate with them. Those within 0.3 eV can differ, since a flatter band nearby can outweigh that state.", "The rest of the states lies in shells that aren't named, such as most elements' outer s, or in no orbital, as between the atoms. Most metals' empty p shells aren't projected on, so their neighbours' counts and shares take in part of that weight.", "The empty d shell of Ba is projected on for the shares, and not for the counts.", "The d shell of Ba is wide enough to take in part of the neighbours' states, so its weight in the filled states can be too high.", "These states are calculated without spin–orbit coupling, which would split Ba 5p.", "The remaining notes are on the crystal's structure and ground state.", "r²SCAN can choose the wrong magnetic order, or give one to a crystal that really has none."], "caution": "The crystal's structure or ground state is in some doubt; see the notes after the results.", "values": {"filled_shells": {"Ba 5p": {"electrons_per_atom": 6.0, "centre_eV": -12.46, "lower_mark_eV": -12.6, "upper_mark_eV": -11.6}, "Mn 3d": {"electrons_per_atom": 5.4, "centre_eV": -2.39, "lower_mark_eV": -4.5, "upper_mark_eV": -0.4}, "Fe 3d": {"electrons_per_atom": 7.2, "centre_eV": -1.05, "lower_mark_eV": -4.5, "upper_mark_eV": -0.1}, "H 1s": {"electrons_per_atom": 1.4, "centre_eV": -3.92, "lower_mark_eV": -6.6, "upper_mark_eV": -1.1}}, "shares_within_0.3_eV_of_the_valence_band_top_percent": {"Fe 3d": 62, "Mn 3d": 22, "H 1s": 10, "Ba 5d": 3, "the rest": 3}, "shares_within_0.3_eV_of_the_conduction_band_bottom_percent": {"Fe 3d": 34, "Ba 5d": 28, "Mn 3d": 25, "H 1s": 6, "the rest": 6}, "shares_of_the_highest_filled_state_percent": {"Mn 3d": 46, "H 1s": 44, "Ba 5d": 2, "Fe 3d": 1, "the rest": 6}, "shares_of_the_lowest_empty_state_percent": {"Fe 3d": 41, "Ba 5d": 35, "Mn 3d": 14, "H 1s": 5, "the rest": 5}}, "structure": {"cell": {"a": 4.529, "c": 6.798}, "sites": [["Ba", "1a", 0, 0, 0], ["Mn", "2d", "1/3", "2/3", 0.4019], ["Fe", "1b", 0, 0, 0.5], ["H", "2d", "1/3", "2/3", 0.1267], ["H", "6g", 0.0936, 0.3169, 0.6356]], "relaxed_in": "r²SCAN", "starting_structure": "a calculated one from the Alexandria database"}, "ground_state": {"method": "r²SCAN", "program": "our DFT code", "energy_above_hull_meV_per_atom": 0, "magnetic_order": "antiferromagnetic"}, "notes_on_the_results": {"notes": ["The highest energy at which Ba 5p holds most of the states is −12.22 eV, and the next band begins 3.05 eV above that.", "The remaining notes are on the crystal's structure and ground state.", "Without a U, the gap in r²SCAN of a compound with moments on an open d shell can be several times too narrow."]}, "run_times": {"this_property": ["Our DFT code, r²SCAN single point with density of states, 2 runs (12 atoms, 196 k-points, 1,568-point k-mesh for the density of states, spin-polarised): 41 to 75 s each on 16 vCPUs (Intel Xeon).", "Of these, the runs added for the analysis of the shells (methods run: r²SCAN) used 20 vCPU-minutes.", "Of these, the runs added for the analysis of the band edges (methods run: r²SCAN) used 11 vCPU-minutes.", "A calculation may also rest on runs that weren't added for it."]}}